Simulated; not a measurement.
{"formula": "CaAg5SbO6", "space_group": "P-31c", "property": "spin–orbit splittings at the band edges", "method": {"name": "r²SCAN with spin–orbit coupling", "program": "dft", "known_error": "In our tests on 11 semiconductors with no atom heavier than tellurium, r²SCAN's split-off energies were typically 5% under the measured ones (in Carrier and Wei, arXiv:cond-mat/0403409), while its gaps are usually too narrow, and its spin splittings have had only one test against measurement (Sakano et al., arXiv:1205.3005)."}, "notes": ["The bands, and so the gap, were made self-consistent with spin–orbit coupling, with no atom moved.", "The crystal has an inversion, which with time reversal keeps every level twofold, so no band's spins are split.", "The remaining notes are on the crystal's structure and ground state.", "r²SCAN puts Cu's and Ag's filled d levels too high, so such a compound's gap is typically 0.8 to 1.5 eV too narrow, and can close."], "values": {"r²SCAN_gap_without_the_coupling_eV": 0.61, "r²SCAN_gap_with_the_coupling_eV": 0.59, "valence_top_at": "Γ", "conduction_bottom_at": "Γ", "valence_spin_splitting_meV": 0, "valence_spin_splitting_coefficient_α_eV_Å": 0, "conduction_spin_splitting_meV": 0, "conduction_spin_splitting_coefficient_α_eV_Å": 0}, "structure": {"cell": {"a": 5.912, "c": 12.333}, "sites": [["Ag", "4e", 0, 0, 0.1196], ["Ag", "6g", 0.5, 0, 0], ["Ca", "2c", "1/3", "2/3", 0.25], ["Sb", "2d", "2/3", "1/3", 0.25], ["O", "12i", 0.0423, 0.3975, 0.6589]], "relaxed_in": "r²SCAN", "starting_structure": "a guess, made by putting other elements into another crystal's structure, and relaxing or resizing it with learned potentials"}, "ground_state": {"method": "r²SCAN", "program": "dft", "energy_above_hull_meV_per_atom": 0, "magnetic_order": "none"}, "notes_on_the_results": {"notes": ["Without the coupling, neither edge is a threefold level that lies clear of the other bands, so no split-off energy is given."]}, "run_times": {"this_property": ["r²SCAN+SOC single point with band energies (26 atoms, 48 k-points, with a search for the band edges over many further k-points): 29 s on 16 vCPUs (AMD EPYC)."]}}